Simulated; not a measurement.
{"formula": "Rh2Pt9Au", "space_group": "P4/mmm", "property": "orbital make-up of the electronic states", "method": {"name": "r²SCAN, with Löwdin's projections of the states", "program": "our DFT code", "known_error": "In our tests on 61 crystals, our DFT code and VASP agreed within 0.05 eV on a centre and 1 point on a share nine times in ten, but another choice of orbitals often changes a share by 10 to 60% of itself, and typically moves a centre by 0.1 eV, or by 0.3 for an early metal's d and 0.7 for a metal's p."}, "notes": ["Our DFT code projects the states on free atoms' orbitals, made orthogonal by Löwdin's method, and our own script averages over energy, so counts and shares are approximate.", "A shell's centre is the mean energy of the middle 80% of its filled states, over all its element's atoms, and its marks are the means around their 10% and 90% points. Its count includes its share of the bonds, so a formally empty shell has one too.", "Energies are from the Fermi level, and states are counted down to −12 eV. A shell may have gaps between its marks, so its centre is a mean and needn't be a level. Weight in a distant band can pull a mark far out, and the centre too.", "Densities of states are of both spins, and are converged to about 5%, except beside narrow peaks and in dips. Those at the Fermi level are averaged over about 0.1 eV, so beside a steep edge they take in its tail.", "The rest of the states lies in shells that aren't named, such as most elements' outer s, or in no orbital, as between the atoms. Most metals' empty p shells aren't projected on, so their neighbours' counts and shares take in part of that weight.", "These states are calculated without spin–orbit coupling, which would split Au 5d and Pt 5d.", "The remaining notes are on the crystal's structure and ground state.", "The magnetic orders were compared without spin–orbit coupling, which is strong on Rh, and can change which is lowest.", "r²SCAN can give a metal moments that are too large, or that the real one lacks, and can choose the wrong order."], "structure": {"cell": {"a": 3.934, "c": 11.857}, "sites": [["Rh", "2g", 0, 0, 0.3341], ["Pt", "1c", 0.5, 0.5, 0], ["Pt", "2e", 0, 0.5, 0.5], ["Pt", "2h", 0.5, 0.5, 0.3364], ["Pt", "4i", 0, 0.5, 0.1725], ["Au", "1a", 0, 0, 0]], "relaxed_in": "r²SCAN", "starting_structure": "a calculated one from the Alexandria database"}, "values": {"filled_shells": {"Rh 4d": {"electrons_per_atom": 8.1, "centre_eV": -2.74, "lower_mark_eV": -5.8, "upper_mark_eV": -0.4}, "Pt 5d": {"electrons_per_atom": 8.9, "centre_eV": -3.41, "lower_mark_eV": -6.1, "upper_mark_eV": -0.7}, "Au 5d": {"electrons_per_atom": 9.6, "centre_eV": -4.48, "lower_mark_eV": -6.5, "upper_mark_eV": -1.5}}, "states_at_the_fermi_level_per_eV_per_atom": 1.15, "mean_states_per_eV_per_atom_in_ranges_from_the_fermi_level": {"−1.5 to 0 eV": 1.27, "−0.3 to 0 eV": 1.3, "0 to 0.3 eV": 1.02, "0 to 1.5 eV": 0.62}, "shares_at_the_fermi_level_percent": {"Pt 5d": 68, "Rh 4d": 23, "Au 5d": 3, "the rest": 6}, "states_at_the_fermi_level_per_eV_per_atom_of_its_element": {"Rh 4d": 1.59, "Pt 5d": 1.04, "Au 5d": 0.37}}, "ground_state": {"method": "r²SCAN", "program": "our DFT code", "energy_above_hull_meV_per_atom": 28, "magnetic_order": "ferromagnetic"}, "notes_on_the_results": {"notes": ["Within 1.5 eV of the Fermi level the density of states, per eV and atom and averaged over about 0.1 eV, is highest (1.48) at −0.40 eV. Within 1.5 eV of the Fermi level it is lowest (0.28) at the upper end of that range.", "The remaining notes are on the crystal's structure and ground state.", "Spin–orbit coupling takes the ground state's largest spin moment from 1.17 to 0.77 μB."]}, "run_times": {"this_property": ["Our DFT code, r²SCAN single point with density of states (12 atoms, 243 k-points, 1,734-point k-mesh for the density of states, spin-polarised): 30 s on 16 vCPUs (AMD EPYC)."]}}